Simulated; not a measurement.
{"formula": "La2Y2S3", "space_group": "C2/m", "property": "Bader charges", "method": {"name": "r²SCAN+rVV10, with Bader's analysis of the density", "program": "our DFT code", "known_error": "In our tests on over 100 crystals, our DFT code's and VASP's mean charges of an element differed by 0.01 e in the median, and by about 0.3 e at most, in perchlorates, where our DFT code's match a calculation with all the electrons."}, "notes": ["A Bader charge is not an oxidation state: in a salt it's usually smaller, and in an alloy it also counts how the atoms share the space.", "Our own script averages the atoms' charges, and gives any maximum of the density on a bond between two like atoms of a non-metal or metalloid to those atoms.", "Electrons between the atoms, as in an electride, count as an atom's unless the density has a maximum there."], "values": {"mean_charges_e": {"La": 1.37, "Y": 1.18, "S": -1.7}, "mean_basin_volumes_Å3": {"La": 25.1, "Y": 24.4, "S": 27.4}}, "structure": {"cell": {"a": 13.457, "b": 4.019, "c": 6.879, "beta": 103.26}, "sites": [["La", "4i", 0.3779, 0, 0.1439], ["Y", "4i", 0.1311, 0, 0.366], ["S", "2a", 0, 0, 0], ["S", "4i", 0.2543, 0, 0.7397]], "relaxed_in": "r²SCAN+rVV10", "starting_structure": "a calculated one from the Alexandria database"}, "ground_state": {"method": "r²SCAN+rVV10", "program": "our DFT code", "energy_above_hull_meV_per_atom": 47, "magnetic_order": "none"}, "run_times": {"this_property": ["Our DFT code, r²SCAN+rVV10 single point with Bader charges (7 atoms, 540 k-points): 10 s on 16 vCPUs (AMD EPYC)."]}}